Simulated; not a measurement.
{"formula": "Au2SnF8", "space_group": "P-1", "property": "Seebeck coefficient against doping and temperature", "of": {"carriers": "holes"}, "method": {"name": "Boltzmann equation at a constant relaxation time, on HSE06's bands with spin–orbit coupling, as our own script fitted them to its levels and r²SCAN's", "program": "The DFT code and BoltzTraP2 26.3.1", "known_error": "In our only tests with gaps over 1 eV in r²SCAN, on three oxides and TiCoSb, whose gaps reach 2.2 eV, it fell short of all 14 measured coefficients, typically by a third."}, "notes": ["BoltzTraP2 interpolated the bands from 412 k-points that symmetry leaves distinct, and misses further points near the edges by about 1 meV.", "Each mass is that of one parabolic band with as many holes and the same conductivity or Seebeck coefficient.", "The values without an axis are for grains of all orientations side by side. In so low a symmetry the axes are the conductivity's principal ones, which are found anew at each doping and temperature.", "While one sign of carrier conducts, the coefficient depends on how the relaxation time changes with energy, and not on its length. The second set of values has scattering in proportion to the density of states, which in doped crystals missed measurements by more, nearly always falling short, and sometimes had the wrong sign.", "Doping only moves the Fermi level in the static crystal's bands, which is crude at 10²¹ per cm³. Phonon drag and polarons are left out, and whether the crystal can be so doped or so heated isn't calculated.", "The remaining notes are on the crystal's structure and ground state.", "In our tests on compounds of Rh, Ir, Pd, Pt or Au with oxygen or a halogen, the gap in r²SCAN+rVV10 was typically 30 to 50% narrower than HSE06's, which may itself be too wide.", "With spin–orbit coupling a gap in r²SCAN+rVV10 is usually too narrow, so it needn't be nearer the real one than the gap without."], "caution": "Some of these results are doubtful; see the notes after them.", "structure": {"cell": {"a": 5.031, "b": 5.659, "c": 6.012, "alpha": 93.97, "beta": 107.46, "gamma": 104.01}, "sites": [["Au", "2i", 0.244, 0.6529, 0.582], ["Sn", "1a", 0, 0, 0], ["F", "2i", 0.1958, 0.7604, 0.8882], ["F", "2i", 0.2004, 0.2379, 0.8541], ["F", "2i", 0.3128, 0.5629, 0.2979], ["F", "2i", 0.3355, 0.0833, 0.3023]], "relaxed_in": "r²SCAN+rVV10", "starting_structure": "a calculated one from the Alexandria database"}, "values": {"net_doping_per_cm3": [1e+18, 1e+19, 1e+20, 1e+21], "seebeck_coefficient_microvolt_per_K": {"300 K": [784, 585, 387, 189], "600 K": [813, 614, 415, 213], "900 K": [826, 628, 429, 227]}, "seebeck_coefficient_with_scattering_by_density_of_states_microvolt_per_K": {"300 K": [744, 546, 350, 166], "600 K": [807, 608, 410, 211], "900 K": [828, 629, 430, 230]}, "seebeck_coefficient_by_axis_microvolt_per_K": {"best conducting": {"300 K": [779, 581, 382, 182], "600 K": [804, 605, 406, 203], "900 K": [815, 616, 417, 214]}, "second": {"300 K": [801, 603, 405, 213], "600 K": [841, 643, 444, 243], "900 K": [854, 655, 456, 255]}, "third": {"300 K": [804, 605, 407, 212], "600 K": [839, 640, 442, 240], "900 K": [856, 658, 459, 258]}}, "conductivity_over_relaxation_time_1e18_per_ohm_m_s": {"300 K": [0.0039, 0.039, 0.39, 3.6], "600 K": [0.0025, 0.025, 0.25, 2.4], "900 K": [0.0018, 0.018, 0.18, 1.7]}, "conductivity_over_relaxation_time_by_axis_1e18_per_ohm_m_s": {"best conducting": {"300 K": [0.0094, 0.094, 0.93, 8.6], "600 K": [0.0057, 0.057, 0.57, 5.3], "900 K": [0.0039, 0.039, 0.39, 3.6]}, "second": {"300 K": [0.0014, 0.014, 0.14, 1.3], "600 K": [0.0011, 0.011, 0.11, 1.1], "900 K": [0.00092, 0.0092, 0.092, 0.89]}, "third": {"300 K": [0.00096, 0.0096, 0.095, 0.91], "600 K": [0.00075, 0.0075, 0.075, 0.72], "900 K": [0.00061, 0.0061, 0.061, 0.59]}}, "fermi_level_below_the_valence_band_top_eV": {"300 K": [-0.18, -0.12, -0.06, 0.0], "600 K": [-0.41, -0.29, -0.17, -0.05], "900 K": [-0.65, -0.47, -0.3, -0.11]}, "conductivity_mass_in_electron_masses": {"300 K": [7.2, 7.2, 7.2, 7.8], "600 K": [11, 11, 11, 12], "900 K": [16, 16, 16, 17]}, "seebeck_mass_in_electron_masses": {"300 K": [9.5, 9.5, 9.4, 8.7], "600 K": [5.9, 5.9, 5.9, 5.4], "900 K": [4.4, 4.4, 4.3, 4.0]}, "highest_power_factor_over_relaxation_time_1e10_W_per_m_K2_s": {"300 K": 13, "600 K": 11, "900 K": 8.7}, "doping_at_that_power_factor_per_cm3": {"300 K": 1e+21, "600 K": 1e+21, "900 K": 1e+21}, "seebeck_coefficient_at_that_power_factor_microvolt_per_K": {"300 K": 192, "600 K": 213, "900 K": 227}, "gap_of_these_bands_eV": 3.03}, "ground_state": {"method": "r²SCAN+rVV10", "program": "dft", "energy_above_hull_meV_per_atom": 23, "magnetic_order": "none"}, "notes_on_the_results": {"notes": ["The holes are so heavy that they may hop rather than move in bands, which the calculation assumes.", "The bands are r²SCAN's, corrected by a fit to HSE06's own levels at 61 k-points. Near the edges the fit misses a point that is left out of it by about 7 meV, on average.", "The bands have a gap of 3.03 eV, against a gap of 1.82 eV in r²SCAN with spin–orbit coupling.", "Within 0.3 eV of their top, the valence bands have maxima at the zone-boundary point k = (0.5, 0, 0) (one valley), at the zone-boundary point k = (0, 0.5, −0.5) (one valley, 0.02 eV lower) and at the zone-boundary point k = (0.5, 0, −0.5) (one valley, 0.26 eV lower). Here k is in the reciprocal axes of the conventional cell. Valleys with a barrier of under 15 meV between them count as one.", "The highest power factor is sought among the dopings of 10¹⁷ to 10²¹ per cm³ that give the coefficient the carriers' own sign, and leave the Fermi level within 0.5 eV of the gap. At 600 and 900 K it is still rising at one of those limits."]}, "run_times": {"this_property": ["r²SCAN single point (11 atoms, 72 k-points): 12 s on 4 vCPUs (AMD EPYC).", "r²SCAN single point (11 atoms, 280 k-points): 9 s on 16 vCPUs (AMD EPYC).", "r²SCAN single point with band energies (11 atoms, 72 k-points, bands at 246 k-points): 6 s on 16 vCPUs (AMD EPYC).", "r²SCAN single point with band energies, 2 runs (11 atoms, 72 k-points): 10 s (bands at 15 k-points) and 13 s (bands at 30 k-points) on 4 vCPUs (Intel Xeon).", "r²SCAN+SOC single point with band energies, 7 runs (11 atoms, 72 k-points): from 15 s (bands at 70 k-points) to 25 s (bands at 88 k-points) on 16 vCPUs (AMD EPYC), summing to 2.1 min.", "Gaussian-process model of a hybrid's correction to the bands, 4 runs: 2 s each on 4 vCPUs (AMD EPYC), summing to 8 s.", "HSE06+SOC single point with band energies, 3 runs (11 atoms, 36 k-points, light settings): from 56 s (bands at 12 k-points) to 82 s (bands at 18 k-points) on 16 vCPUs (AMD EPYC), summing to 3.4 min.", "BoltzTraP2, band interpolation and Boltzmann transport (11 atoms, 6 bands, 412 irreducible k-points): 4 s on 4 vCPUs (AMD EPYC).", "BoltzTraP2, band interpolation and search for valleys (11 atoms, 6 bands, 412 irreducible k-points): 2 s on 4 vCPUs (AMD EPYC).", "Together these used 96 vCPU-minutes."]}}